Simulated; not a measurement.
{"formula": "LiCoFeO4", "space_group": "Imma", "property": "Bader charges", "method": {"name": "r²SCAN+U (U = 2.3 eV on Co and 2.5 eV on Fe), with Bader's analysis of the density", "program": "our DFT code", "known_error": "In our tests on over 100 crystals, our DFT code's and VASP's mean charges of an element differed by 0.01 e in the median, and by about 0.3 e at most, in perchlorates, where our DFT code's match a calculation with all the electrons."}, "notes": ["A Bader charge is not an oxidation state: in a salt it's usually smaller, and in an alloy it also counts how the atoms share the space.", "Our own script averages the atoms' charges, and gives any maximum of the density on a bond between two like atoms of a non-metal or metalloid to those atoms.", "The remaining notes are on the crystal's structure and ground state.", "In our tests on oxides, the gap in r²SCAN with a U missed measured ones by 0.5 eV on average, and was about as often too wide as too narrow.", "r²SCAN+U can choose the wrong magnetic order, or give one to a crystal that really has none."], "caution": "The crystal's structure or ground state is in some doubt; see the notes after the results.", "structure": {"cell": {"a": 5.685, "b": 5.723, "c": 7.878}, "sites": [["Li", "4e", 0, 0.25, 0.6285], ["Co", "4c", 0.25, 0.25, 0.25], ["Fe", "4a", 0, 0, 0], ["O", "8h", 0, 0.0279, 0.2348], ["O", "8i", 0.2211, 0.25, 0.0079]], "relaxed_in": "r²SCAN+U (U = 2.3 eV on Co and 2.5 eV on Fe)", "starting_structure": "a calculated one from the Materials Project"}, "values": {"mean_charges_e": {"Li": 0.9, "Co": 1.5, "Fe": 1.83, "O": -1.06}, "mean_basin_volumes_Å3": {"Li": 3.0, "Co": 7.2, "Fe": 6.7, "O": 11.8}}, "ground_state": {"method": "r²SCAN+U", "program": "our DFT code", "energy_above_hull_meV_per_atom": 56, "magnetic_order": "antiferromagnetic"}, "notes_on_the_results": {"notes": ["The remaining notes are on the crystal's structure and ground state.", "Learned potentials relaxed some other structures of this formula and put them higher, and DFT didn't calculate them, so one may still be lower."]}, "run_times": {"this_property": ["Our DFT code, r²SCAN+U single point with Bader charges (28 atoms, 150 k-points, spin-polarised): 70 s on 16 vCPUs (Intel Xeon)."]}}